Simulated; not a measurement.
{"formula": "BaSi6ON8", "space_group": "Imm2", "property": "point defect", "of": {"defect": "O vacancy"}, "method": {"name": "HSE06 supercell at one k-point, with the atoms held where r²SCAN left them after a search in PBEsol, and corrected for its size", "program": "VASP 6.6.1, with our DFT code for the band gap and the permittivities, and pydefect 0.10.1 for the correction", "known_error": "Seven anion vacancies' levels were 0.5 eV from measured ones on average."}, "notes": ["Charges from +2 to −4 were calculated, in a supercell of 64 atoms whose images lie 9.5 Å apart. There, at one mean-value k-point, away from Γ, VASP relaxed 19 defect structures with PBEsol, and then, with r²SCAN, the best at each charge that the defect held. A relaxation stops, often at its first step in the second functional, once it is predicted to gain under 4 meV more in the first or 8 meV in the second, and that gain is counted. One that runs out of steps may have up to 50 meV left. The size correction (after Kumagai and Oba) uses a static permittivity of 11.3 to 11.9 by axis.", "VASP then ran HSE06 on six of the defect's structures and on the perfect cell, with the atoms held. Those are the states that were stable in r²SCAN or might become so, and the hybrid hasn't tested any other charge. The valence-band top is the perfect cell's highest level, moved by r²SCAN's step from its k-point to the true top, and the gap of 5.6 eV is HSE06's by our DFT code.", "The remaining notes are on the crystal's structure and ground state.", "The gap in r²SCAN is typically 20 to 30% too narrow, by our tests."], "caution": "Some of these results are doubtful; see the notes after them.", "structure": {"cell": {"a": 8.12, "b": 9.717, "c": 4.841}, "sites": [["Ba", "2a", 0, 0, 0], ["Si", "4d", 0, 0.339, 0.4615], ["Si", "8e", 0.1959, 0.3406, 0.9653], ["O", "2b", 0, 0.5, 0.379], ["N", "4c", 0.2282, 0, 0.4356], ["N", "4d", 0, 0.3121, 0.8111], ["N", "8e", 0.1747, 0.2776, 0.3037]], "relaxed_in": "r²SCAN", "starting_structure": "a calculated one from the Materials Project"}, "values": {"host_band_gap_eV": 5.62, "stable_charges": null, "transition_levels": [{"charges": "+2/0", "above_valence_band_eV": null, "below_conduction_band_eV": null}, {"charges": "0/-1", "above_valence_band_eV": 4.66, "below_conduction_band_eV": 0.96}, {"charges": "-1/-2", "above_valence_band_eV": 4.89, "below_conduction_band_eV": 0.74}]}, "ground_state": {"method": "r²SCAN", "program": "our DFT code", "energy_above_hull_meV_per_atom": 0, "magnetic_order": "none"}, "notes_on_the_results": {"notes": ["The study in r²SCAN has these doubts. At a charge of +2, but for the move of the valence-band top to HSE06's, holes are bound hardly more deeply than in the perfect crystal, if at all, and may lie on the host. So that charge isn't counted. Whether a charge more positive than 0 is stable isn't known, since that turns on an energy that this method can't give. The hybrid ran only on its structures, so a level beside a charge of +2 isn't settled here either.", "As the Fermi level rises through the gap, the defect's charge seems to go from +2 to 0, then −1, then −2. (+2/0) isn't settled, and came out 0.86 eV above the valence-band top and 4.77 eV below the conduction-band bottom. It takes more than one electron at once (negative U), and there the charge +1 lies 0.61 eV higher. (0/−1) lies 4.66 eV above the valence-band top and 0.96 eV below the conduction-band bottom. (−1/−2) lies 4.89 eV above the valence-band top and 0.74 eV below the conduction-band bottom.", "Counting from the valence-band top, the study from r²SCAN's energies, in the same gap, has (+2/0) at 0.88 eV; (0/−1) at 4.68 eV; (−1/−2) at 4.92 eV. Not all of that study's levels are settled.", "At a charge of +2, its 2 nearest Si (at first 1.61 Å away) move about 0.4 Å outwards. At a charge of 0, its 2 nearest Si (at first 1.61 Å away) move about 0.25 Å inwards. At a charge of −1, with one unpaired electron and 59% of the atoms' spin on two Si and four N, its 2 nearest Si (at first 1.61 Å away) move about 0.35 Å inwards. At a charge of −2, its 2 nearest Si (at first 1.61 Å away) move about 0.4 Å inwards.", "Not every starting structure settled in the search for a distortion that traps an electron at a charge of +2, so a lower state at a charge of +1 may have been missed.", "The charge −1 is stable by only 0.11 eV, which is within this method's error, so it may not be stable at all. HSE06 often makes so wide a gap too narrow, by a few tenths of an eV or, in the widest, by over 2 eV, so levels may lie further from one edge or both than is given, and one just inside the true gap may be missed."]}, "run_times": {"this_property": ["Our DFT code, r²SCAN single point (16 atoms, 45 k-points): 7 s on 4 vCPUs (AMD EPYC).", "Our DFT code, HSE06 single point with band energies (16 atoms, 32 k-points, bands at 3 k-points): 35 s on 16 vCPUs (AMD EPYC).", "Our DFT code, r²SCAN single point with band energies (16 atoms, 108 k-points, bands at 4 k-points): 18 s on 4 vCPUs (AMD EPYC).", "Our DFT code, r²SCAN DFPT Γ-point phonons, permittivity and Born charges with their ground state (16 atoms, 45 k-points, further k-points of its own for the field's response): 31 s on 16 vCPUs (AMD EPYC).", "pydefect, finite-size charge corrections, 33 runs: 2 to 3 s each on 4 vCPUs, summing to 69 s.", "Its runs, timed or not, include those on the perfect crystal, and the semilocal search for the defect's structures."]}}